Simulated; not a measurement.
{"formula": "Li2Mg2NiPtIn2", "space_group": "P-4m2", "property": "Bader charges", "method": {"name": "r²SCAN, with Bader's analysis of the density", "program": "our DFT code", "known_error": "In our tests on over 100 crystals, our DFT code's and VASP's mean charges of an element differed by 0.01 e in the median, and by about 0.3 e at most, in perchlorates, where our DFT code's match a calculation with all the electrons."}, "notes": ["A Bader charge is not an oxidation state: in a salt it's usually smaller, and in an alloy it also counts how the atoms share the space.", "Our own script averages the atoms' charges, and gives any maximum of the density on a bond between two like atoms of a non-metal or metalloid to those atoms.", "Electrons between the atoms, as in an electride, count as an atom's unless the density has a maximum there.", "The values leave out spin–orbit coupling."], "values": {"mean_charges_e": {"Li": 0.84, "Mg": 1.53, "Ni": -1.46, "Pt": -2.38, "In": -0.45}, "mean_basin_volumes_Å3": {"Li": 3.5, "Mg": 6.5, "Ni": 24.2, "Pt": 33.6, "In": 25.8}}, "structure": {"cell": {"a": 4.5, "c": 6.383}, "sites": [["Li", "1a", 0, 0, 0], ["Li", "1c", 0.5, 0.5, 0.5], ["Mg", "2g", 0, 0.5, 0.2502], ["Ni", "1b", 0.5, 0.5, 0], ["Pt", "1d", 0, 0, 0.5], ["In", "2g", 0, 0.5, 0.7634]], "relaxed_in": "r²SCAN", "starting_structure": "a calculated one from the Open Quantum Materials Database"}, "ground_state": {"method": "r²SCAN", "program": "our DFT code", "energy_above_hull_meV_per_atom": 5, "magnetic_order": "none"}, "run_times": {"this_property": ["Our DFT code, r²SCAN single point with Bader charges (8 atoms, 640 k-points): 16 s on 4 vCPUs (AMD EPYC)."]}}